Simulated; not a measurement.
{"fragment": "SiH3SiH2SiH2", "formula": "Si3H7", "covered_by": "I*, 8 in the cell, or 5.9 a nm²", "face": "Mo₃Si(110)", "about": "Part of a network of reactions for the thermal atomic layer deposition of Mo3Si on itself. The slab was cut from the crystal at rev-vdW-DF2's lattice (a = 4.891 Å), and is 6.7 Å thick, with its lowest 44% of atoms held and Si outermost. In rev-vdW-DF2 it had the lowest surface energy of 15 endings of 5 low-index faces that aren't polar, each in its smallest cell, at chemical potentials midway between those of the film's equilibria with its two neighbouring solids. In rev-vdW-DF2's tests of this slab with Cl, CO and an adatom, a finer k-mesh than the energies' moved an energy of adsorption by up to 0.008 eV (0.5%), a wider cell (where the site was the same) by 0.005 eV (0.3%), and more held layers by 0.05 eV (3.1%), where the percentages are of those energies' mean size.", "method": "Plane-wave PAW DFT in our DFT code. rev-vdW-DF2 made the structures and vibrations, from starts that learned potentials proposed, and r²SCAN+rVV10, optB88-vdW and RPBE are single points on those structures. optB88-vdW is close kin to rev-vdW-DF2, so their agreement shows little. RPBE has no dispersion, so it binds large fragments too weakly, to the slab and to each other. A star marks what is adsorbed. Energies are electronic, with no zero-point energy unless they say so. PET-MAD ran with D3 dispersion. The slab is Mo48Si24, with its lowest 32 atoms held, in a cell of 1.35 nm² by 27.5 Å, with a dipole correction. Its k-mesh is 2×2 shifted for structures and 3×3 shifted for energies, which are extrapolated from a Gaussian smearing of 0.2 eV. Each energy had a search for lower electronic states. rev-vdW-DF2's also tested for a magnet, and the other methods have spin only where it found one. In a bond or a structure the slab's atoms are marked (s) and the layer's (l), and z is from the slab's highest atom under the layer alone. Atoms count as bonded within 1.22 times the sum of their covalent radii plus 0.1 Å, and hollows of different stacking aren't told apart. Wavenumbers are with the slab held still, so by the reduced mass the stretch of a bond to one of its atoms is too low, by up to about half where that atom is much the lighter. The layer is held still too, so the stretch of a heavy atom's bond to one of its light atoms can be several times too low. The layer's copies are spectators, and whatever the equation names is added to them. Every structure has that same count, which stay whole on the slab but are arranged anew, and its energy is taken against the layer alone, as its own search arranged it, which needn't be the lowest way. What is added can squeeze the spectators into the rest of a small cell, which can cost more than on a wide face at this coverage. Only a metal atom that is added, bare or in a complex, may bond to spectators, and not if one of its ligands is their like. Any other bond to one counts as another species, and so as another step. Whether such a layer would form, or last at a process's temperature, isn't tested here.", "the_layer_alone_in_rev-vdW-DF2": {"copies_by_their_bonds": {"I to 1 Mo and 1 Si": 8}}, "known_errors": ["Against 9 binding energies of H, O and small molecules on Ru, Rh and Ir, derived from measurements, the mean absolute error was 0.33 eV (29% of the mean size) in rev-vdW-DF2, 0.49 (43%) in r²SCAN+rVV10, 0.33 (29%) in optB88-vdW and 0.29 (25%) in RPBE. In rev-vdW-DF2, all of them were too strong. RPBE's error is mostly that of NH₃ and two alkanes, which it binds too weakly or not at all. In rev-vdW-DF2, 7 differences between them of over 0.2 eV (0.61 on average) were 25% off, and 100% had the right sign. So rev-vdW-DF2 missed our pass mark (0.2 eV and 25%, with differences under 50% off and 85% right in sign). Trends between faces are barely tested. No measured case had a halogen, a precursor or a large ligand, or was on Mo or a compound.", "That check is of clean faces. Among spectators only two values were checked, water's binding among O on Ru and CO's barrier to burning among O on Rh (with 0.44 of a layer, against the measured 0.5), and the mean absolute error was 0.18 eV (20% of the mean size) in rev-vdW-DF2, 0.33 (37%) in r²SCAN+rVV10, 0.18 (21%) in optB88-vdW and 0.27 (30%) in RPBE. These are too few for a pass.", "A lower arrangement may exist. A fragment that is no step's reactant has seldom had such a start.", "Of 161 random states and tops on covered faces, a search twice as long from another seed found one lower by over 0.1 eV for 29 (18%), by 1.12 eV at most, and only a higher one for 25. It found one for 1 of the 2 that had none.", "In 14 random cases with no spin in the narrower cells, VASP's r²SCAN+rVV10 gave the saddles' heights over their two ends within 0.008 eV of this program's on average (1.0% of their mean size), and 0.04 eV at worst."], "search": "The learned potential PET-MAD relaxed 64 starts, and then 32 changes to the lowest. Some were set aside, as it bonded to a spectator (27 starts); two spectators came within bonding distance (10 starts); a spectator rose out of contact with the slab (4 starts). Another learned potential relaxed the lowest again. DFT relaxed 5 of the proposed structures.", "reaction": "3 SiH4(g) → SiH3SiH2SiH2* + 2.5 H2(g)", "its_energy_eV": {"covered": {"rev-vdW-DF2": 0.22, "r²SCAN+rVV10": 0.35, "optB88-vdW": 0.24, "RPBE": 1.55, "range": "1.33 eV, 225% of their mean size (0.13 eV without RPBE)", "signs": "agree"}, "clean": {"rev-vdW-DF2": -1.97, "r²SCAN+rVV10": -2.07, "optB88-vdW": -1.69, "RPBE": -0.87}}, "rise_from_the_clean_face_eV": {"rev-vdW-DF2": 2.19, "r²SCAN+rVV10": 2.42, "optB88-vdW": 1.92, "RPBE": 2.42, "range": "0.50 eV, 22% of their mean size (0.50 eV without RPBE)", "signs": "agree"}, "in_rev-vdW-DF2": {"bonded": "Si to 1 Mo and 1 Si; H to 1 Mo", "bonded_on_the_clean_face": "Si to 2 Mo and 1 Si; H to 1 Mo (×2); Si to 2 Mo and 2 Si", "bonds_to_the_slab_Å": {"Si1–Si(s)": [2.35], "Si1–Mo(s)": [2.81], "H2–Mo(s)": [1.9]}, "own_bonds_Å": {"Si1–H2": 1.61, "Si1–H3": 1.5, "Si1–Si4": 2.36, "Si4–H5": 1.5, "Si4–H6": 1.5, "Si4–Si7": 2.35, "Si7–H8": 1.49, "Si7–H9": 1.5, "Si7–H10": 1.49}, "bader_charge_e": 0.06, "bader_charges_e": {"Si1": 1.1, "Si4": 1.36, "Si7": 2.02}, "work_function_eV": {"the_layer_alone": 4.83, "with_it": 5.03}, "wavenumbers_cm-1": "43 61 93 98 112 129 175 244 370 378 465 490 504 520 640 674 688 734 840 889 912 916 1271 1470 2056 2086 2132 2141 2162 2177", "to_the_nearest_spectators_Å": ["H2–I(l) 3.20", "Si1–I(l) 3.44", "H6–I(l) 3.45"], "structure_Å": "Si1 0.00 0.00 1.81; H2 0.23 -1.51 1.29; H3 1.31 0.73 1.75; Si4 -0.68 0.01 4.08; H5 0.33 0.99 4.63; H6 -2.01 0.67 4.16; Si7 -0.59 -1.90 5.45; H8 -1.28 -3.08 4.86; H9 -1.27 -1.52 6.72; H10 0.83 -2.25 5.75; Mo(s) 0.25 -1.40 -0.61; Si(s) -1.38 0.65 0.03; I(l) -0.14 -4.58 2.10; I(l) 2.63 -1.96 2.85; I(l) -3.84 2.69 2.03"}, "run_times": ["a search for a fragment's layers with the learned potential PET-MAD (84 atoms): 1,198 s on 16 vCPUs (AMD EPYC).", "anneals by molecular dynamics, and relaxations with a learned potential, and not DFT (80 atoms): 90 s on one shared H100.", "relaxations with a learned potential, and not DFT, 2 runs (80 to 90 atoms): 1 s each on one shared H100.", "rev-vdW-DF2 relaxation of a slab in our DFT code, 8 runs (80 to 90 atoms): 91 to 588 s each on 16 vCPUs (AMD EPYC, Intel Xeon).", "rev-vdW-DF2 single point on a slab in our DFT code, with a search for lower electronic states, 5 runs (80 to 90 atoms): 63 to 562 s each on 16 vCPUs (AMD EPYC, Intel Xeon).", "a search for a fragment's poses with the learned potential PET-MAD (82 atoms): 605 s on 16 vCPUs (AMD EPYC).", "a search for a fragment's poses among spectators with the learned potential PET-MAD (90 atoms): 242 s on 16 vCPUs (AMD EPYC).", "r²SCAN+rVV10 single point on a slab in our DFT code, with a search for lower electronic states, 2 runs (80 to 90 atoms): 249 to 621 s each on 16 vCPUs (AMD EPYC, Intel Xeon).", "optB88-vdW single point on a slab in our DFT code, with a search for lower electronic states, 2 runs (80 to 90 atoms): 54 to 100 s each on 16 vCPUs (AMD EPYC, Intel Xeon).", "RPBE single point on a slab in our DFT code, with a search for lower electronic states, 2 runs (80 to 90 atoms): 48 to 52 s each on 16 vCPUs (AMD EPYC).", "rev-vdW-DF2 force constants of an adsorbate by finite differences in our DFT code, 2 runs (90 atoms): 455 to 685 s each on 16 vCPUs (AMD EPYC)."]}